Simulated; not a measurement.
{"formula": "SrO", "space_group": "Fm-3m", "property": "point defect", "of": {"defect": "interstitial Li"}, "method": {"name": "r²SCAN supercell at one k-point, searched from several starting structures in PBEsol, corrected for its size, and set against HSE06's band edges", "program": "VASP 6.6.1, with our DFT code for the band edges and the permittivity, and pydefect 0.10.1 for the correction", "known_error": "This sort of defect wasn't checked systematically, but donors' levels deeper than 0.1 eV were 0.4 eV from measured ones on average, and anion vacancies' 0.6 eV; formation energies were 0.5 eV off for Schottky and Frenkel pairs, nearly all in halides, and a like calculation of neutral oxygen vacancies was 0.8 eV off."}, "notes": ["Charges from +1 to −1 were calculated, in a supercell of 54 atoms whose images lie 10.9 Å apart. There, at one mean-value k-point, away from Γ, VASP relaxed three defect structures with PBEsol, and then, with r²SCAN, the best at each charge that the defect held. A relaxation stops, often at its first step in the second functional, once it is predicted to gain under 4 meV more in the first or 8 meV in the second, and that gain is counted. One that runs out of steps may have up to 50 meV left. The size correction (after Kumagai and Oba) uses a static permittivity of 17.0.", "The remaining notes are on the crystal's structure and ground state.", "The gap in r²SCAN is typically 20 to 30% too narrow, by our tests."], "caution": "Some of these results are doubtful; see the notes after them.", "values": {"host_band_gap_eV": 4.8, "stable_charges": [1, 0], "transition_levels": [{"charges": "+1/0", "above_valence_band_eV": 4.77, "below_conduction_band_eV": 0.02, "kind": "shallow donor"}], "formation_energy_with_fermi_level_at_valence_band_top_eV": {"+1": -2.06, "0": 2.71}, "formation_energy_with_fermi_level_in_mid_gap_eV": 0.34, "growth_for_these_energies": {"favours_the_defect": "most", "chemical_potentials_from_elements_at_0_K_eV": {"Li": 0.0}, "in_equilibrium_with": ["elemental Li"]}}, "structure": {"cell": {"a": 5.16}, "sites": [["Sr", "4a", 0, 0, 0], ["O", "4b", 0.5, 0.5, 0.5]], "relaxed_in": "r²SCAN", "starting_structure": "a measured one from the Crystallography Open Database"}, "ground_state": {"method": "r²SCAN", "program": "our DFT code", "energy_above_hull_meV_per_atom": 0, "magnetic_order": "none"}, "notes_on_the_results": {"notes": ["Aligned by the mean electrostatic potential, HSE06's valence-band top lies 0.74 eV below r²SCAN's, and its conduction-band bottom 0.31 eV above r²SCAN's, whose gap is 3.75 eV with the supercell's settings. Unless it is said below, a deep level stays put while those edges move, so its depth changes by that edge's shift.", "The level (+1/0) is shallow: no deeper state of its electron was found by a search that began in PBEsol, and a hydrogen-like model with a calculated band mass of 0.51 free-electron masses binds it by roughly 0.024 eV.", "At a charge of +1, it has 4 O at 2.04 Å and 4 Sr at 2.44 Å.", "With the Fermi level less than 2.06 eV above the valence-band top its energy is below zero, so it would form until it had pushed the Fermi level back.", "Only the nearest neighbours are listed, so longer bonds may be left out. HSE06 often makes so wide a gap too narrow, by a few tenths of an eV or, in the widest, by over 2 eV, so levels may lie further from one edge or both than is given, and one just inside the true gap may be missed. The edges' error also passes into the formation energies of charged states, and of those with a shallow or localised carrier.", "The remaining notes are on the crystal's structure and ground state.", "Learned potentials relaxed some other structures of this formula and put them higher, and DFT didn't calculate them, so one may still be lower."]}, "run_times": {"this_property": ["Our DFT code, r²SCAN single point (2 atoms, 7×7×7 k-mesh): 2 s on 4 vCPUs (AMD EPYC).", "Our DFT code, HSE06 single point with band energies (2 atoms, 5×5×5 k-mesh, bands at 2 k-points): 4 s on 16 vCPUs (AMD EPYC).", "Our DFT code, r²SCAN single point with band energies (2 atoms, 8×8×8 k-mesh, bands at 4 k-points): 2 s on 4 vCPUs (AMD EPYC).", "Our DFT code, r²SCAN DFPT Γ-point phonons, permittivity and Born charges with their ground state (2 atoms, 7×7×7 k-mesh, 7×7×7 k-mesh for the density and further k-points of its own for the field's response): 7 s on 4 vCPUs (AMD EPYC).", "pydefect, finite-size charge corrections, 3 runs: 2 s each on 4 vCPUs (Intel Xeon), summing to 6 s.", "Its runs, timed or not, include those on the perfect crystal, and any on an element, but not those behind its hull of competing phases."]}}